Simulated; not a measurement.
{"property": "core-level binding energies and their shifts (XPS)", "surface": "hydroxylated anatase TiO₂(001), with 4.7 terminal OH per nm²", "species": "What this step leaves on the surface.", "step": "Surface group's replacement, on hydroxylated anatase TiO₂(001), with 4.7 terminal OH per nm²: N₂H₄ replaces a surface OH with NHNH₂, releasing H₂O", "equation": "OH* + N₂H₄ → NHNH₂* + H₂O", "notation": "A star marks what is bound to the surface.", "molecules": ["N₂H₄, hydrazine", "H₂O, water"], "structure_from": "r²SCAN+rVV10 in our DFT code relaxed it, after a search with a learned potential. In that functional the step's energy is -0.05 eV, where a negative one is downhill. That doesn't show that the step occurs, and the product may have lower forms.", "series": ["Core levels after a step on several surfaces: N₂H₄ replaces a surface OH with NHNH₂, releasing H₂O, changing the surface", "Core levels after a step on hydroxylated anatase TiO₂(001), with 4.7 terminal OH per nm²: HY replaces a surface OH with Y, releasing H₂O, changing the molecule HY"], "slab": "The slab was cut from the bulk crystal, with 4 trilayers, of which the lowest 2 are held. Split water has opened every third row of its Ti–O–Ti bridges, at places that were sought with the learned potential PET-MAD and ranked in r²SCAN+rVV10. Its back has the same ending, which is held too. Here its cell has 77 O, 36 Ti, 14 H and 2 N in all, on 1.28 nm², which makes 0.78 of the added species per nm². The spacing of the opened rows is this cell's, and the slab leaves out the real clean face's reconstruction. One OH in six gives no hydrogen bond.", "definition": "A binding energy is the energy that takes one electron out of that atom's core shell, with the other electrons relaxed and the nuclei held, as in the main line of an X-ray photoelectron spectrum (XPS). It counts from the clean face's vacuum level, with the substrate's own lines held where they are on the clean face, as spectra are aligned in practice. A measured spectrum counts from the sample's Fermi level, and so lies several eV lower, so it's the distances between the lines here, the substrate's included, that compare with one. A shift is this line less the other, so that a positive one is a higher binding energy. Its initial-state part is the change in the depth of the shell's Kohn–Sham level without a hole, and its final-state part is the rest, which is negative where the hole is better screened. Satellites, multiplets and vibrations are left out.", "method": "Plane-wave PAW DFT in VASP 6.6.1, in r²SCAN, HSE06 and PBEsol, all on that one structure, with a cutoff of 450 eV, real-space projectors, Gaussian smearing of 0.05 eV, a shifted 2×2 mesh, and the Coulomb kernel cut off across the vacuum. The PAW files are O, Ti_sv, H and N_GW. Each energy is the difference of two self-consistent total energies, with and without the hole (ΔSCF). The hole is spherical and has no spin, and the rest of the core is frozen. The runs have no spin. The electron leaves the slab. Our own classical correction turns the thin slab, with a hole in every cell, into a thick solid with one hole. It treats the hole as a charge in a layered dielectric (after Komsa and Pasquarello, Phys. Rev. Lett. 110, 095505, 2013), whose permittivity is the slab's own answer to a field in r²SCAN. With a hole the bands' fillings are held, with few or no empty bands, so VASP's warnings of too few bands and of their order are expected. The energy is minimised until a step gains under 3 meV, or for at most 16 steps (twice, if those still gain over 30), in PBEsol from the ground state's orbitals, and then in each other functional from the last one's. That aims at the state which grows out of the ground state, though where the hole pulls an empty level down, electrons can drift into it. HSE06 took one point of that mesh, plus r²SCAN's change from there to the whole mesh. Charges are Bader's, from critic2, and count the hole's own. They're only a rough guide to a shift, since a hole makes its atom's basin swell, and the border between two atoms of one element moves easily. So a species' gain of Bader electrons overstates what the hole draws from the slab, most of all where its atom is bonded to the surface. A bond here is a distance within about 0.4 Å of the sum of two covalent radii.", "scale": "The calculation gives only differences, so each functional is made to match one measured line of each element, which no shift depends on: N 1s at 405.52 eV in NH3 gas (as given by Jana and Herbert, 2023); Ti 2p3/2 at 453.8 eV from the Fermi level in titanium (as given by the X-Ray Data Booklet), with HSE06 made to match r²SCAN on TiCl4 gas instead; O 1s at 539.9 eV in H2O gas (as given by Ozaki et al., 2016). ", "known_errors": "Our lab check was on OH, water and small molecules on oxides, half of them on TiO₂. r²SCAN missed 14 measured shifts between two lines of one element in one sample by 0.30 eV on average, or 11% of their mean size (HSE06 by 0.31 eV and PBEsol by 0.29 eV), and by 1.1 at most, and had the right sign in 14 of the 14 of 0.2 eV or more. It missed 4 distances between lines of unlike elements by 0.34 eV on average, or 0.16% (HSE06 by 0.26 eV and PBEsol by 0.53 eV), and by 0.5 at most. That met our own marks. A transition metal's own line in a compound is less sure: r²SCAN missed 6 measured shifts of Ti, Cr, Fe and Co between gases by 0.45 eV on average, or 18% (HSE06 by 0.30 eV). The scale of Ti is set in a metallic crystal, and carries over to other materials less well. On such scales r²SCAN's binding energies of gases were off from measurements by -0.1 to +0.1 eV for Sn, -1.2 to -0.3 eV for Ti, -1.1 to -0.3 eV for Cr, +0.3 to +0.4 eV for Fe and +0.2 to +0.9 eV for Co (at most 0.3%), and no other element was tested. A distance between such a line and another element's has that error too, and shifts between like compounds should be surer. On the molecules by which we chose the PAW files, r²SCAN's shifts differed on average from those of all-electron PySCF, whose whole core relaxes, by 0.04 eV for N (1%; 8 molecules; 0.02 eV in the final-state part alone), 0.09 eV for Ti (3%; 3 molecules; 0.10 eV in the final-state part alone) and 0.03 eV for O (2%; 8 molecules; 0.05 eV in the final-state part alone). In tests on a few insulators and semiconductors, a line moved by 0.03 eV on average and 0.16 at most with the holes twice as far apart, at the same coverage (21 holes, in PBEsol); by 0.03 eV on average and 0.10 at most with a thicker slab (9 holes, in PBEsol); by 0.01 eV on average and 0.08 at most with a finer k-mesh (15 holes, in PBEsol); by 0.03 eV on average and 0.13 at most with a cutoff of 600 eV and exact projectors (9 holes, in r²SCAN). Between our thin slabs of one compound, the distance of the substrate's own lines from each other varies by up to about 0.4 eV (0.7 in SrTiO₃). No shift of a surface species from a free molecule was checked against measurements, and such a one also has the error of the face's vacuum level. The lines are for this coverage, and include the field of the species in the other cells. In three PBEsol tests outside metals, a quarter of the coverage moved a line by 0.14 to 0.37 eV, or 14 to 27% of the species' change to the vacuum level. A line also depends on its structure: bonds 0.02 Å shorter moved one molecule's Hf 4f by 0.22 eV.", "substrate": {"about": "Its own lines are of a hole on one atom near the clean slab's middle, which is only 5 Å under its outermost atoms, moved by their initial-state shifts to the mean of that element's atoms there.", "binding_energy_eV": {"Ti 2p3/2": {"r²SCAN": 463.5, "HSE06": 463.84, "PBEsol": 463.03}, "O 1s": {"r²SCAN": 535.65, "HSE06": 535.76, "PBEsol": 535.69}}, "standard_deviation_of_those_atoms'_levels_in_r²SCAN_eV": {"Ti": 0.06, "O": 0.12}, "electronic_permittivity_in_the_slab's_middle_in_r²SCAN": 5.6, "change_of_the_vacuum_level_from_the_clean_face's_in_r²SCAN_eV": -0.59}, "lines": [{"line": "N 1s", "atom": "N1", "which_is": "N in H3N2, bonded to H and N, and to Ti of the surface", "atoms_like_it_with_itself": 1, "bond_lengths_ang": {"H": [1.02], "N": [1.41], "surface Ti": [1.97]}, "hydrogen_bonds": ["accepted from O, 1.53 Å from the H"], "height_over_the_clean_face's_outermost_heavy_atom_ang": 0.1, "binding_energy_eV": {"r²SCAN": 404.76, "HSE06": 404.87, "PBEsol": 404.81}, "shifts": [{"from": "free N2H4's N bonded to 2 H and N", "eV": {"r²SCAN": -1.2, "HSE06": -1.13, "PBEsol": -1.19}, "initial-state_part_in_r²SCAN_eV": 1.64, "final-state_part_in_r²SCAN_eV": -2.84}], "in_r²SCAN": {"bader_charge_without_and_with_the_hole_e": [-0.82, -0.87], "species'_gain_of_bader_electrons_with_the_hole": 0.44, "correction_for_the_hole's_images_already_included_eV": 2.45}}, {"line": "N 1s", "atom": "N2", "which_is": "N in H3N2, bonded to 2 H and N, and to Ti of the surface", "atoms_like_it_with_itself": 1, "bond_lengths_ang": {"H": [1.01, 1.02], "N": [1.41], "surface Ti": [2.14]}, "hydrogen_bonds": ["accepted from O, 2.39 Å from the H"], "height_over_the_clean_face's_outermost_heavy_atom_ang": 0.5, "binding_energy_eV": {"r²SCAN": 406.29, "HSE06": 406.38, "PBEsol": 406.28}, "shifts": [{"from": "free N2H4's N bonded to 2 H and N", "eV": {"r²SCAN": 0.33, "HSE06": 0.38, "PBEsol": 0.27}, "initial-state_part_in_r²SCAN_eV": 2.71, "final-state_part_in_r²SCAN_eV": -2.38}], "in_r²SCAN": {"bader_charge_without_and_with_the_hole_e": [-0.86, -0.95], "species'_gain_of_bader_electrons_with_the_hole": 0.35, "correction_for_the_hole's_images_already_included_eV": 2.53}}, {"line": "Ti 2p3/2", "atom": "Ti3", "which_is": "surface Ti bonded to 4 O, and to 2 N of the species", "atoms_like_it_with_itself": 1, "bond_lengths_ang": {"O": [1.78, 1.97, 2.03, 2.05], "species N": [1.97, 2.14]}, "height_over_the_clean_face's_outermost_heavy_atom_ang": -1.4, "binding_energy_eV": {"r²SCAN": 462.81, "HSE06": 462.9, "PBEsol": 462.43}, "shifts": [{"from": "the substrate's own line", "eV": {"r²SCAN": -0.69, "HSE06": -0.94, "PBEsol": -0.6}, "initial-state_part_in_r²SCAN_eV": -0.83, "final-state_part_in_r²SCAN_eV": 0.14}], "in_r²SCAN": {"bader_charge_without_and_with_the_hole_e": [2.19, 1.98], "correction_for_the_hole's_images_already_included_eV": 2.33}}], "agreement_of_the_functionals": {"shifts_whose_sign_they_agree_on": 3, "shifts_whose_sign_they_disagree_on": 0, "their_mean_span": "0.17 eV, or 23% of the shifts' mean size"}, "clean_face's_top_atoms'_binding_energies_in_r²SCAN_eV": ["Ti bonded to 5 O, 1.7 Å deep: 463.21"], "structure": {"about": "In Å, with z along the outward normal. The atoms with lines are numbered, and the rest of the species and the slab's nearest atoms follow.", "cell_ang": [[11.325, 0.0, 0.0], [0.0, 11.325, 0.0], [0.0, 0.0, 23.0]], "atoms": ["N1 0.00 0.00 0.00", "N2 1.17 0.68 0.42", "Ti3 0.46 1.12 -1.56", "H -0.81 0.19 0.58", "H 1.97 0.09 0.59", "H 1.04 1.40 1.13", "H 0.36 -1.48 -0.18", "O 0.33 2.83 -1.05", "O 2.33 0.78 -2.07", "O -1.49 0.85 -2.05", "O 0.42 0.75 -3.57", "O 4.29 0.10 -0.13", "O 0.77 -2.41 -0.36", "H 4.21 -0.89 -0.15", "O -3.45 0.12 -0.13", "H 2.82 -2.42 -0.16", "H -3.30 -1.45 -0.15", "Ti 2.31 0.66 -4.03", "Ti -1.44 0.69 -4.03", "O 3.78 -2.42 -0.34", "Ti 4.22 1.10 -1.62", "Ti 0.41 4.49 -1.82", "H -4.30 0.21 0.32", "Ti -3.33 1.17 -1.67"]}, "run_times": ["the ground state of a slab in VASP, in PBEsol and then r²SCAN, with its answer to a field (129 atoms): 1,306 s on 16 vCPUs (AMD EPYC).", "the ground state of a slab in VASP, in PBEsol and then r²SCAN and then HSE06 (129 atoms): 3,401 s on 16 vCPUs (AMD EPYC).", "a core hole of a slab in VASP, in PBEsol and then r²SCAN, 3 runs (129 atoms): 677 to 714 s each on 16 vCPUs (Intel Xeon).", "a core hole of a slab in VASP, in PBEsol and then r²SCAN and then HSE06, 3 runs (129 atoms): 2,358 to 2,788 s each on 16 vCPUs (Intel Xeon)."]}